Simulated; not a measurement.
{"formula": "Y2MoO6", "space_group": "C2/c", "property": "barrier to an ion's migration", "of": {"ion": "Y", "charge": 3, "mechanism": "vacancy", "path": "the easiest"}, "method": {"name": "r²SCAN in a supercell, on paths from nudged elastic bands in the learned potential PET-MAD", "program": "The DFT code, with UPET 0.3.1 and ASE 3.30 for the paths", "known_error": "Ions with a charge of over 2, whose supercells err more, weren't tested against measurements, but plain r²SCAN missed 15 measured barriers of other vacancies by 0.12 eV on average."}, "notes": ["Within one search, any second potential only recalculates the energies, with no atom moved, and its figures aren't given here.", "The remaining notes are on the crystal's structure and ground state.", "The gap in r²SCAN is typically 20 to 30% too narrow, by our tests."], "structure": {"cell": {"a": 16.382, "b": 11.033, "c": 5.353, "beta": 108.42}, "sites": [["Y", "4e", 0, 0.1076, 0.25], ["Y", "4e", 0, 0.6359, 0.25], ["Y", "8f", 0.1679, 0.1162, 0.8788], ["Mo", "8f", 0.1544, 0.3594, 0.4398], ["O", "8f", 0.0722, 0.2356, 0.5835], ["O", "8f", 0.08, 0.4683, 0.4872], ["O", "8f", 0.0917, 0.0187, 0.0784], ["O", "8f", 0.1061, 0.2799, 0.1339], ["O", "8f", 0.2279, 0.2963, 0.7411], ["O", "8f", 0.2354, 0.448, 0.3642]], "relaxed_in": "r²SCAN", "starting_structure": "a measured one from the Crystallography Open Database"}, "values": {"barrier_eV": null}, "ground_state": {"method": "r²SCAN", "program": "dft", "energy_above_hull_meV_per_atom": 0, "magnetic_order": "none"}, "notes_on_the_results": {"notes": ["No barrier is given, since with the charge of Y as a simple ion, the supercell of one of the vacancy's forms has no gap left, so either that isn't its charge or the supercell is too small.", "The search ran in the learned potential PET-MAD, in a supercell of 72 atoms that repeats every 9.9 Å, with the crystal's lattice held. The vacancy is made by removing Y³⁺, against a uniform background charge. A real vacancy may take a lower charge than that.", "As the potential relaxes it in this supercell, without DFT, the vacancy can rest in several forms. The lowest turned up only along one of the paths, and is at Y2 (1 atom of O has moved 1.4 Å). Another, which is 1.19 eV higher, is at Y2. Another, which is 1.81 eV higher, is at Y3. Another, which is 2.92 eV higher, is at Y1. In r²SCAN, Y2 is the lowest, and the form that turned up along a path is 4.58 eV higher.", "Energies are counted from the vacancy's lowest form, and the potential's values, in the same supercell, are in brackets. Those values and all of the potential's other figures below come from structures that the potential relaxed and DFT didn't. The potential's figures are counted from its own lowest form, which it puts 1.19 eV below the one that is lowest in r²SCAN. The vacancy's hop calculated in r²SCAN is one from Y3 to Y3, of 3.71 Å along ⟨012⟩, with its saddle at 3.99 eV (4.88).", "The potential's own energies, on structures that it relaxed and DFT didn't, give 4.88 eV in this supercell. Taken as they stand, DFT's give a path along c at 3.99 eV. That figure fails a check, so it may be far off, and doesn't count as a value.", "The potential's own figures are also in doubt, since the vacancy's forms shift against each other by 1.78 eV between supercells of 72 and 288 atoms."]}, "run_times": {"this_property": ["The learned potential PET-MAD, relaxations and nudged elastic bands for a vacancy's hops, then single points of the smaller cell in PET-OMat (71 atoms, at least 9 paths, minima and saddles relaxed again with 287 atoms): 1.7 h on 16 vCPUs (AMD EPYC).", "The learned potential PET-MAD, finite-difference Hessian to precondition DFT's steps, 3 runs (71 atoms): 60 to 93 s each on 4 vCPUs (AMD EPYC), summing to 4.1 min.", "r²SCAN single point, 11 runs (71 atoms, 1 k-point, charged cell): 16 to 26 s each on 4 vCPUs (AMD EPYC), summing to 3.6 min.", "Together these used 28 vCPU-hours."]}}